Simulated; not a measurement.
{"material": "amorphous Zn₀.₆Sc₀.₄O₁.₀₃N₀.₁₁ on GaN", "family": "amorphous insulators on GaN and silicon carbide", "design": {"channel": "GaN", "host": "Zn", "guest": "Sc", "share": 0.4, "nitrogen": 0.1}, "what": "one cell of amorphous Zn₀.₆Sc₀.₄O₁.₀₃N₀.₁₁", "formula": "Sc23Zn35N7O59", "method": "Quenched from the melt with the learned potential PET-MAD, which also gave the vibrations, and relaxed with its cell in r²SCAN (our DFT code). The gap with vibrations is from one snapshot, so its difference from the gap at rest is noisy. A gap is at Γ. It passes over one filled level for every 20 anions, and up to as many empty ones that are spread over fewer than ten atoms. The optical permittivity is from r²SCAN in VASP.", "check_against_measurements": {"summary": "Barriers for holes were compared with 18 photoemission values from three groups, mostly of simple oxides on GaN. A change of insulator within one group's values was 0.63 eV off, against 1.03 eV for predicting no change, but among the metal oxides alone it was hardly better than predicting no change. Barriers for electrons failed the same check (1.6 eV off, no better than no change), and oxynitrides, the interface's own dipole and the other properties are unchecked.", "properties": {"barrier for holes": {"bar": "missed, with an error in a change of 0.63 eV, where 0.5 was allowed and predicting no change gives 1.03", "least_change_taken_as_resolved": "0.65 eV"}}, "failed": {"barrier for electrons": "an error in a change of 1.63 eV, against a bar of 0.50 and 1.60 for predicting no change"}}, "known_limit": "Against 12 measured cases on GaN and SiC, ten of this method's conduction edges were within about 0.8 eV, as often high as low. MgO's was about 3 eV too low, and that of an oxide of Al and Ti 1.5 eV too high. So a change in the barrier for electrons between insulators was no better than predicting none.", "caveats": ["By our own rule, a cell is partly crystallised if its cations' strongest Bragg peak is over half a perfect crystal's. Glassy ones have 0.15 to 0.4 of it, and some lie between.", "The hybrid's gaps of these glasses can miss those of real films by about 2 eV either way. Silica's is 9.9 eV against a measured 8.9 (Afanas'ev and Stesmans, 2000), and MgO's barriers on GaN are 2.3 eV for holes and 0.1 for electrons, against a measured 1.2 and 2.8 (Supardan and colleagues, 2019)."], "quench_ps": 15.6, "partly_crystallised": false, "density_g_cm3": 4.528, "optical_permittivity_zz": 4.189, "gap_ev": {"r2scan": 2.265, "hse06": 3.28, "dielectric_dependent_pbe0": 3.914, "dielectric_dependent_pbe0_with_vibrations": 3.7}, "cations": {"Sc": {"anions_around": 5.652, "median_bond_angstrom": 2.11}, "Zn": {"anions_around": 3.686, "median_bond_angstrom": 1.971}}, "largest_force_left_ev_angstrom": 0.048, "structure_from_learned_potential": {"lattice_angstrom": [[11.699, 0.0, 0.0], [0.0, 11.699, 0.0], [0.0, 0.0, 11.699]], "sites_fractional": [["Zn", 0.5501, 0.9396, 0.4405], ["O", 0.4506, 0.7476, 0.1153], ["Zn", 0.7116, 0.3426, 0.302], ["O", 0.4163, 0.5803, 0.2676], ["Zn", 0.7933, 0.8076, 0.1031], ["O", 0.9491, 0.8457, 0.1749], ["O", 0.6524, 0.7461, 0.9099], ["Sc", 0.6679, 0.0241, 0.7144], ["Sc", 0.8215, 0.5555, 0.2391], ["O", 0.5676, 0.8826, 0.7314], ["Zn", 0.2005, 0.7806, 0.3615], ["O", 0.0631, 0.8829, 0.7728], ["Zn", 0.8005, 0.7949, 0.4075], ["Sc", 0.2064, 0.8049, 0.8492], ["O", 0.3888, 0.172, 0.0537], ["Sc", 0.4335, 0.9608, 0.8087], ["O", 0.7924, 0.2333, 0.413], ["Zn", 0.7612, 0.8745, 0.8994], ["O", 0.3615, 0.3924, 0.9215], ["Sc", 0.6838, 0.7569, 0.6873], ["O", 0.7325, 0.6552, 0.1398], ["O", 0.9468, 0.0346, 0.5425], ["O", 0.0045, 0.1167, 0.3067], ["Zn", 0.314, 0.0197, 0.3426], ["O", 0.8064, 0.2596, 0.906], ["O", 0.82, 0.1039, 0.1605], ["Sc", 0.273, 0.3186, 0.0668], ["Zn", 0.1227, 0.5514, 0.9711], ["N", 0.6123, 0.2509, 0.0516], ["N", 0.0963, 0.6539, 0.8492], ["O", 0.9776, 0.6438, 0.6136], ["Sc", 0.6682, 0.5736, 0.8757], ["Zn", 0.7454, 0.1217, 0.0132], ["O", 0.2286, 0.1625, 0.3577], ["O", 0.7092, 0.7227, 0.5192], ["O", 0.1677, 0.9243, 0.4187], ["Sc", 0.0968, 0.0846, 0.4685], ["Zn", 0.0257, 0.8408, 0.0223], ["O", 0.2983, 0.7184, 0.4898], ["O", 0.0153, 0.2011, 0.783], ["Sc", 0.2463, 0.529, 0.2449], ["O", 0.5643, 0.2946, 0.3305], ["Zn", 0.3749, 0.5623, 0.9785], ["Zn", 0.0824, 0.5551, 0.7183], ["O", 0.1842, 0.8635, 0.0144], ["Zn", 0.755, 0.3061, 0.5561], ["Zn", 0.9294, 0.9884, 0.2405], ["O", 0.1425, 0.3575, 0.2255], ["Zn", 0.4172, 0.6975, 0.7399], ["O", 0.3276, 0.8382, 0.7172], ["Sc", 0.944, 0.7411, 0.786], ["O", 0.3257, 0.9508, 0.1915], ["Sc", 0.1594, 0.097, 0.7677], ["Zn", 0.44, 0.6961, 0.3981], ["O", 0.7546, 0.1847, 0.6645], ["O", 0.5429, 0.5382, 0.0166], ["O", 0.6598, 0.0023, 0.5392], ["N", 0.5304, 0.1181, 0.7877], ["O", 0.2564, 0.2309, 0.7483], ["Zn", 0.0042, 0.4061, 0.1421], ["Sc", 0.5361, 0.4784, 0.6526], ["O", 0.8095, 0.4834, 0.95], ["O", 0.8202, 0.8644, 0.7102], ["O", 0.5382, 0.0588, 0.261], ["O", 0.6645, 0.9014, 0.1246], ["Sc", 0.1761, 0.3305, 0.3973], ["Zn", 0.8433, 0.5357, 0.6469], ["O", 0.9496, 0.4261, 0.7165], ["N", 0.8421, 0.3744, 0.1988], ["O", 0.3846, 0.3544, 0.1955], ["Zn", 0.4139, 0.1937, 0.7084], ["Zn", 0.6974, 0.0219, 0.2347], ["O", 0.7957, 0.6378, 0.7664], ["Sc", 0.7972, 0.0735, 0.4785], ["Zn", 0.7525, 0.3504, 0.0522], ["Sc", 0.2761, 0.8979, 0.5608], ["N", 0.1867, 0.6938, 0.2318], ["O", 0.6082, 0.4118, 0.8096], ["O", 0.8018, 0.9483, 0.3538], ["O", 0.1733, 0.1606, 0.0653], ["Zn", 0.876, 0.1258, 0.8122], ["O", 0.1765, 0.4441, 0.6436], ["O", 0.3609, 0.7088, 0.9009], ["Sc", 0.9335, 0.3659, 0.8743], ["Zn", 0.959, 0.9454, 0.6689], ["O", 0.9008, 0.6653, 0.3548], ["Sc", 0.4696, 0.4319, 0.3455], ["Zn", 0.1345, 0.168, 0.2175], ["O", 0.4915, 0.5504, 0.4892], ["O", 0.7111, 0.4605, 0.5717], ["Zn", 0.0156, 0.6058, 0.4627], ["Zn", 0.0243, 0.7072, 0.2273], ["O", 0.4607, 0.953, 0.9802], ["N", 0.7577, 0.0337, 0.8745], ["O", 0.0711, 0.2547, 0.5045], ["O", 0.1409, 0.522, 0.4103], ["O", 0.4365, 0.342, 0.651], ["O", 0.9693, 0.5755, 0.1365], ["O", 0.5709, 0.6296, 0.7295], ["O", 0.3216, 0.4116, 0.4234], ["Sc", 0.285, 0.0312, 0.0352], ["Sc", 0.286, 0.542, 0.5317], ["Sc", 0.5016, 0.9043, 0.181], ["O", 0.1851, 0.0374, 0.6138], ["Zn", 0.5268, 0.3723, 0.9635], ["O", 0.3967, 0.9764, 0.4807], ["Zn", 0.6635, 0.2553, 0.7954], ["O", 0.2462, 0.5136, 0.0737], ["O", 0.3653, 0.5493, 0.6883], ["N", 0.8912, 0.7794, 0.9557], ["O", 0.2699, 0.0088, 0.8613], ["O", 0.6532, 0.5197, 0.3042], ["Sc", 0.3072, 0.3957, 0.7528], ["Sc", 0.4978, 0.2168, 0.19], ["O", 0.5317, 0.8133, 0.333], ["Zn", 0.2807, 0.7857, 0.133], ["Sc", 0.5602, 0.6231, 0.1663], ["Zn", 0.8819, 0.6209, 0.0004], ["Zn", 0.5209, 0.134, 0.9553], ["Zn", 0.5058, 0.7861, 0.9615], ["Zn", 0.657, 0.5821, 0.4592], ["Zn", 0.0577, 0.3118, 0.6527], ["Zn", 0.8883, 0.2251, 0.2596], ["O", 0.0594, 0.3946, 0.9834]]}, "structure_after_r2scan": {"lattice_angstrom": [[11.622, 0.175, 0.029], [0.175, 11.591, 0.053], [0.029, 0.053, 11.884]], "sites_fractional": [["Zn", 0.553, 0.9421, 0.4381], ["O", 0.4498, 0.7476, 0.1182], ["Zn", 0.7158, 0.3441, 0.3045], ["O", 0.4197, 0.5777, 0.2707], ["Zn", 0.7931, 0.8089, 0.1057], ["O", 0.9484, 0.8436, 0.1737], ["O", 0.6477, 0.7443, 0.9124], ["Sc", 0.671, 0.023, 0.7123], ["Sc", 0.8239, 0.555, 0.2392], ["O", 0.5683, 0.8842, 0.7281], ["Zn", 0.1996, 0.7782, 0.3638], ["O", 0.06, 0.8888, 0.7736], ["Zn", 0.7959, 0.7938, 0.4054], ["Sc", 0.2059, 0.8098, 0.8501], ["O", 0.3852, 0.1739, 0.0513], ["Sc", 0.4344, 0.9618, 0.81], ["O", 0.7961, 0.2381, 0.4158], ["Zn", 0.7502, 0.8741, 0.9031], ["O", 0.3588, 0.3945, 0.9197], ["Sc", 0.6845, 0.7569, 0.6828], ["O", 0.7308, 0.6554, 0.1412], ["O", 0.9449, 0.0301, 0.5361], ["O", 0.0056, 0.1132, 0.3063], ["Zn", 0.316, 0.0193, 0.3422], ["O", 0.8116, 0.2585, 0.9096], ["O", 0.8199, 0.1021, 0.16], ["Sc", 0.2674, 0.3208, 0.0648], ["Zn", 0.1199, 0.5535, 0.9708], ["N", 0.6116, 0.2496, 0.0481], ["N", 0.0987, 0.6569, 0.8476], ["O", 0.9782, 0.647, 0.6139], ["Sc", 0.6676, 0.5736, 0.8736], ["Zn", 0.7464, 0.1206, 0.0126], ["O", 0.2275, 0.1636, 0.3607], ["O", 0.7087, 0.7205, 0.5176], ["O", 0.1698, 0.9248, 0.4194], ["Sc", 0.0959, 0.0852, 0.4685], ["Zn", 0.0227, 0.8394, 0.0219], ["O", 0.301, 0.7174, 0.4899], ["O", 0.0147, 0.2003, 0.7832], ["Sc", 0.2495, 0.5242, 0.2429], ["O", 0.5679, 0.2906, 0.3199], ["Zn", 0.372, 0.5623, 0.9784], ["Zn", 0.0845, 0.5577, 0.7193], ["O", 0.1809, 0.8645, 0.0153], ["Zn", 0.7678, 0.3048, 0.5614], ["Zn", 0.9315, 0.9855, 0.2425], ["O", 0.1418, 0.3609, 0.2288], ["Zn", 0.4162, 0.6972, 0.7409], ["O", 0.3269, 0.8406, 0.7173], ["Sc", 0.9422, 0.7459, 0.7908], ["O", 0.3232, 0.9537, 0.1907], ["Sc", 0.1582, 0.0944, 0.7638], ["Zn", 0.443, 0.6942, 0.3969], ["O", 0.7578, 0.1842, 0.6696], ["O", 0.5418, 0.5361, 0.0167], ["O", 0.6589, 0.0059, 0.5378], ["N", 0.5287, 0.1175, 0.7888], ["O", 0.2535, 0.2317, 0.7429], ["Zn", 0.0048, 0.4045, 0.1392], ["Sc", 0.5402, 0.4768, 0.654], ["O", 0.8094, 0.4833, 0.9497], ["O", 0.8162, 0.8681, 0.7083], ["O", 0.5327, 0.0585, 0.2615], ["O", 0.662, 0.9057, 0.1222], ["Sc", 0.1732, 0.3341, 0.4005], ["Zn", 0.8475, 0.5384, 0.6491], ["O", 0.9563, 0.4291, 0.7228], ["N", 0.8431, 0.3734, 0.1943], ["O", 0.3789, 0.3572, 0.1951], ["Zn", 0.4128, 0.1918, 0.7034], ["Zn", 0.694, 0.0253, 0.2309], ["O", 0.7972, 0.6406, 0.7679], ["Sc", 0.7953, 0.0729, 0.4717], ["Zn", 0.753, 0.3486, 0.0521], ["Sc", 0.2788, 0.8951, 0.5588], ["N", 0.1891, 0.6934, 0.2343], ["O", 0.6085, 0.4117, 0.8103], ["O", 0.7984, 0.9475, 0.35], ["O", 0.1687, 0.1643, 0.0695], ["Zn", 0.8758, 0.1245, 0.8131], ["O", 0.1797, 0.4464, 0.6406], ["O", 0.3606, 0.7101, 0.9007], ["Sc", 0.9386, 0.363, 0.8767], ["Zn", 0.9557, 0.9468, 0.6659], ["O", 0.9004, 0.6632, 0.3538], ["Sc", 0.4715, 0.4275, 0.3493], ["Zn", 0.138, 0.1713, 0.2219], ["O", 0.4941, 0.5442, 0.4895], ["O", 0.7183, 0.461, 0.5761], ["Zn", 0.015, 0.6083, 0.4651], ["Zn", 0.0258, 0.7026, 0.228], ["O", 0.4584, 0.9543, 0.9798], ["N", 0.755, 0.0344, 0.8739], ["O", 0.068, 0.2577, 0.5066], ["O", 0.1429, 0.523, 0.4121], ["O", 0.4391, 0.342, 0.6508], ["O", 0.9695, 0.5763, 0.1338], ["O", 0.5724, 0.6304, 0.7274], ["O", 0.3236, 0.406, 0.4248], ["Sc", 0.2815, 0.033, 0.0348], ["Sc", 0.29, 0.5393, 0.5313], ["Sc", 0.5009, 0.9031, 0.1834], ["O", 0.1836, 0.0358, 0.6117], ["Zn", 0.5252, 0.3715, 0.9603], ["O", 0.3976, 0.9752, 0.4789], ["Zn", 0.6643, 0.2519, 0.8003], ["O", 0.2438, 0.5162, 0.0739], ["O", 0.3673, 0.5497, 0.6878], ["N", 0.8873, 0.7805, 0.9571], ["O", 0.2663, 0.0065, 0.8631], ["O", 0.6584, 0.5174, 0.3073], ["Sc", 0.3083, 0.397, 0.7524], ["Sc", 0.4946, 0.2189, 0.1854], ["O", 0.5341, 0.8128, 0.3336], ["Zn", 0.2768, 0.7897, 0.1368], ["Sc", 0.5593, 0.6176, 0.1652], ["Zn", 0.8748, 0.6209, 0.0023], ["Zn", 0.5196, 0.1324, 0.9548], ["Zn", 0.4997, 0.7842, 0.9652], ["Zn", 0.66, 0.5785, 0.4598], ["Zn", 0.0629, 0.3133, 0.654], ["Zn", 0.8907, 0.2232, 0.2537], ["O", 0.0665, 0.3919, 0.9841]]}, "run_times": ["r²SCAN and HSE06 on the channel's crystal in our DFT code (4 atoms): 11 s on 16 vCPUs (Intel Xeon).", "melt, quench and vibrations of the glass with PET-MAD, 6 runs (124 atoms): 908 to 1,030 s each on 4 vCPUs (Intel Xeon).", "r²SCAN relaxation of the glass in our DFT code, 6 runs (124 atoms): 237 to 978 s each on 16 vCPUs (Intel Xeon).", "levels of the glass in our DFT code, once with HSE06 and twice with dielectric-dependent PBE0, 6 runs (124 atoms): 455 to 862 s each on 16 vCPUs (AMD EPYC, Intel Xeon).", "melt and quench of the insulator on the channel with PET-MAD, 10 runs (305 atoms): 1,320 to 2,034 s each on 16 vCPUs (AMD EPYC).", "r²SCAN relaxation of the stack in our DFT code, 10 runs (395 atoms): 341 to 749 s each on 16 vCPUs (AMD EPYC, Intel Xeon)."]}